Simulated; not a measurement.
{"formula": "Rb2MgIBr3", "space_group": "Immm", "property": "spin–orbit splittings at the band edges", "method": {"name": "r²SCAN with spin–orbit coupling", "program": "dft", "known_error": "In our tests on 11 semiconductors with no atom heavier than tellurium, r²SCAN's split-off energies were typically 5% under the measured ones (in Carrier and Wei, arXiv:cond-mat/0403409), while its gaps are usually too narrow, and its spin splittings have had only one test against measurement (Sakano et al., arXiv:1205.3005)."}, "notes": ["The bands, and so the gap, were made self-consistent with spin–orbit coupling, with no atom moved.", "The crystal has an inversion, which with time reversal keeps every level twofold, so no band's spins are split.", "Coordinates of k are in the reciprocal axes of the conventional cell.", "The remaining notes are on the crystal's structure and ground state.", "The gap of a halide in r²SCAN+rVV10 is typically 25 to 35% too narrow, by our tests.", "With spin–orbit coupling a gap in r²SCAN+rVV10 is usually too narrow, so it needn't be nearer the real one than the gap without."], "structure": {"cell": {"a": 5.305, "b": 5.683, "c": 16.98}, "sites": [["Rb", "4i", 0, 0, 0.3548], ["Mg", "2a", 0, 0, 0], ["I", "2d", 0.5, 0, 0.5], ["Br", "2b", 0, 0.5, 0.5], ["Br", "4i", 0, 0, 0.1575]], "relaxed_in": "r²SCAN+rVV10", "starting_structure": "a calculated one from the Alexandria database"}, "values": {"r²SCAN_gap_without_the_coupling_eV": 4.11, "r²SCAN_gap_with_the_coupling_eV": 3.98, "valence_top_at": "zone-boundary point k = (0.5, 0.5, 0)", "conduction_bottom_at": "Γ", "valence_spin_splitting_meV": 0, "valence_spin_splitting_coefficient_α_eV_Å": 0, "conduction_spin_splitting_meV": 0, "conduction_spin_splitting_coefficient_α_eV_Å": 0}, "ground_state": {"method": "r²SCAN+rVV10", "program": "dft", "energy_above_hull_meV_per_atom": 66, "magnetic_order": "none"}, "notes_on_the_results": {"notes": ["Without the coupling, neither edge is a threefold level that lies clear of the other bands, so no split-off energy is given."]}, "run_times": {"this_property": ["r²SCAN single point, 2 runs (7 atoms): 5 s (36 k-points) and 9 s (147 k-points) on 4 vCPUs (Intel Xeon).", "r²SCAN single point with band energies, 3 runs (7 atoms, 36 k-points): from 7 s (bands at 15 k-points) to 11 s (bands at 63 k-points) on 4 vCPUs (Intel Xeon), summing to 27 s.", "r²SCAN+SOC single point with band energies (7 atoms, 36 k-points, with a search for the band edges over many further k-points): 10 s on 16 vCPUs (Intel Xeon).", "Together these used 5.4 vCPU-minutes."]}}